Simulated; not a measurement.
{"formula": "C14H12ClNO3S", "space_group": "P-1", "property": "electric field gradients and quadrupole couplings", "method": {"name": "r²SCAN+rVV10", "program": "dft", "known_error": "In our tests on 74 crystals, 83 quadrupole couplings of various elements lay typically 10% from the measured ones, and within 25% four times in five, though small ones can be far off."}, "notes": ["The gradients are for atoms at rest. Vzz is the tensor's principal value of largest size. A coupling is the size of eQVzz/h, for the isotope's tabulated quadrupole moment Q (Stone, IAEA, INDC(NDS)-0833, 2021). A site's number counts its element's sites in the structure's order.", "Our tests had no ²H, and no ¹⁴N in a molecule. Where water or a CH₃, NH₃ or NH₄ group turns, a measured coupling is an average, and can be far smaller.", "The remaining notes are on the crystal's structure and ground state.", "In a crystal of molecules, the gap in r²SCAN+rVV10 was typically 35 to 45% narrower than by G₀W₀ in our tests."], "caution": "Some of these results are doubtful; see the notes after them.", "values": {"sites": {"C1": {"Vzz_1e21_V_per_m2": 3.22, "asymmetry": 0.11}, "C2": {"Vzz_1e21_V_per_m2": 3.64, "asymmetry": 0.83}, "C3": {"Vzz_1e21_V_per_m2": -1.63, "asymmetry": 0.98}, "C4": {"Vzz_1e21_V_per_m2": 2.99, "asymmetry": 0.17}, "C5": {"Vzz_1e21_V_per_m2": 2.78, "asymmetry": 0.15}, "C6": {"Vzz_1e21_V_per_m2": 2.75, "asymmetry": 0.2}, "C7": {"Vzz_1e21_V_per_m2": 3.03, "asymmetry": 0.21}, "C8": {"Vzz_1e21_V_per_m2": 3.03, "asymmetry": 0.17}, "C9": {"Vzz_1e21_V_per_m2": 2.53, "asymmetry": 0.24}, "C10": {"Vzz_1e21_V_per_m2": -2.12, "asymmetry": 0.21}, "C11": {"Vzz_1e21_V_per_m2": 0.96, "asymmetry": 0.27}, "C12": {"Vzz_1e21_V_per_m2": -3.71, "asymmetry": 0.44}, "C13": {"Vzz_1e21_V_per_m2": 2.74, "asymmetry": 0.25}, "C14": {"Vzz_1e21_V_per_m2": 3.35, "asymmetry": 0.22}, "H1": {"Vzz_1e21_V_per_m2": 2.89, "asymmetry": 0.05, "isotope": "2H", "quadrupole_coupling_size_MHz": 0.2, "highest_NQR_line_MHz": 0.153}, "H2": {"Vzz_1e21_V_per_m2": 2.87, "asymmetry": 0.04, "isotope": "2H", "quadrupole_coupling_size_MHz": 0.198, "highest_NQR_line_MHz": 0.151}, "H3": {"Vzz_1e21_V_per_m2": 2.8, "asymmetry": 0.07, "isotope": "2H", "quadrupole_coupling_size_MHz": 0.194, "highest_NQR_line_MHz": 0.149}, "H4": {"Vzz_1e21_V_per_m2": 2.85, "asymmetry": 0.07, "isotope": "2H", "quadrupole_coupling_size_MHz": 0.197, "highest_NQR_line_MHz": 0.151}, "H5": {"Vzz_1e21_V_per_m2": 2.88, "asymmetry": 0.06, "isotope": "2H", "quadrupole_coupling_size_MHz": 0.199, "highest_NQR_line_MHz": 0.152}, "H6": {"Vzz_1e21_V_per_m2": 2.86, "asymmetry": 0.08, "isotope": "2H", "quadrupole_coupling_size_MHz": 0.198, "highest_NQR_line_MHz": 0.152}, "H7": {"Vzz_1e21_V_per_m2": 2.77, "asymmetry": 0.04, "isotope": "2H", "quadrupole_coupling_size_MHz": 0.191, "highest_NQR_line_MHz": 0.145}, "H8": {"Vzz_1e21_V_per_m2": 3.14, "asymmetry": 0.2, "isotope": "2H", "quadrupole_coupling_size_MHz": 0.217, "highest_NQR_line_MHz": 0.174}, "H9": {"Vzz_1e21_V_per_m2": 2.88, "asymmetry": 0.04, "isotope": "2H", "quadrupole_coupling_size_MHz": 0.199, "highest_NQR_line_MHz": 0.151}, "H10": {"Vzz_1e21_V_per_m2": 2.82, "asymmetry": 0.05, "isotope": "2H", "quadrupole_coupling_size_MHz": 0.195, "highest_NQR_line_MHz": 0.148}, "H11": {"Vzz_1e21_V_per_m2": 2.81, "asymmetry": 0.05, "isotope": "2H", "quadrupole_coupling_size_MHz": 0.194, "highest_NQR_line_MHz": 0.148}, "H12": {"Vzz_1e21_V_per_m2": 2.78, "asymmetry": 0.01, "isotope": "2H", "quadrupole_coupling_size_MHz": 0.192, "highest_NQR_line_MHz": 0.144}, "O1": {"Vzz_1e21_V_per_m2": 11.4, "asymmetry": 0.15, "isotope": "17O", "quadrupole_coupling_size_MHz": 7.07, "highest_NQR_line_MHz": 2.11}, "O2": {"Vzz_1e21_V_per_m2": -16.2, "asymmetry": 0.05, "isotope": "17O", "quadrupole_coupling_size_MHz": 10.0, "highest_NQR_line_MHz": 3.01}, "O3": {"Vzz_1e21_V_per_m2": 12.2, "asymmetry": 0.16, "isotope": "17O", "quadrupole_coupling_size_MHz": 7.55, "highest_NQR_line_MHz": 2.25}, "N": {"Vzz_1e21_V_per_m2": -8.49, "asymmetry": 0.44, "isotope": "14N", "quadrupole_coupling_size_MHz": 4.19, "highest_NQR_line_MHz": 3.61}, "S": {"Vzz_1e21_V_per_m2": 5.7, "asymmetry": 0.15, "isotope": "33S", "quadrupole_coupling_size_MHz": 9.57, "highest_NQR_line_MHz": 4.8}, "Cl": {"Vzz_1e21_V_per_m2": 35.0, "asymmetry": 0.15, "Vzz_axis": "towards a neighbouring C", "isotope": "35Cl", "quadrupole_coupling_size_MHz": 69.2, "highest_NQR_line_MHz": 34.7}}}, "structure": {"cell": {"a": 6.366, "b": 10.245, "c": 10.66, "alpha": 80.34, "beta": 72.52, "gamma": 83.87}, "sites": [["C", "2i", 0.0075, 0.1699, 0.0239], ["C", "2i", -0.0167, 0.5103, 0.7368], ["C", "2i", 0, 0.3898, 0.8344], ["C", "2i", 0.1548, 0.7054, 0.1389], ["C", "2i", 0.1508, 0.8159, 0.0443], ["C", "2i", 0.1579, 0.2664, 0.9989], ["C", "2i", 0.1575, 0.3783, 0.9041], ["C", "2i", 0.1724, 0.8963, 0.599], ["C", "2i", 0.2432, 0.9916, 0.6532], ["C", "2i", 0.2954, 0.7764, 0.5836], ["C", "2i", 0.3142, 0.4842, 0.8847], ["C", "2i", 0.4333, 0.9621, 0.6937], ["C", "2i", 0.4454, 0.1585, 0.3198], ["C", "2i", 0.4867, 0.7482, 0.6231], ["H", "2i", -0.0122, 0.9163, 0.9024], ["H", "2i", 0.0232, 0.9143, 0.5685], ["H", "2i", 0.1518, 0.0866, 0.6645], ["H", "2i", 0.2767, 0.6919, 0.1931], ["H", "2i", 0.2706, 0.8902, 0.0232], ["H", "2i", 0.2766, 0.2572, 0.0551], ["H", "2i", 0.2356, 0.5836, 0.8715], ["H", "2i", 0.2982, 0.4578, 0.6191], ["H", "2i", 0.2993, 0.1808, 0.2865], ["H", "2i", 0.3732, 0.4751, 0.9718], ["H", "2i", 0.4167, 0.3449, 0.3889], ["H", "2i", 0.458, 0.4767, 0.7987], ["O", "2i", 0.0167, 0.7056, 0.4752], ["O", "2i", 0.1765, 0.4112, 0.2483], ["O", "2i", 0.4036, 0.6117, 0.4097], ["N", "2i", 0.1664, 0.5252, 0.6263], ["S", "2i", 0.214, 0.6571, 0.5098], ["Cl", "2i", 0.523, 0.0777, 0.7643]], "relaxed_in": "r²SCAN+rVV10", "starting_structure": "a measured one from the Crystallography Open Database"}, "ground_state": {"method": "r²SCAN+rVV10", "program": "dft", "energy_above_hull_meV_per_atom": 258, "magnetic_order": "none"}, "notes_on_the_results": {"notes": ["By Löwdin's projections, Cl's p orbital along the axis of Vzz holds 1.27 electrons, and the two across it 1.93 each on average. These counts move charge from anions to cations, so they compare only between sites with like neighbours, and to about 0.03 electron. In our tests such counts followed large changes of a gradient, but not always those of about 10%.", "Where the asymmetry is near 1, Vzz's sign and axis say little.", "The remaining notes are on the crystal's structure and ground state.", "Its volume ends 7% smaller than in the measured structure from which it began. The calculation leaves out thermal and zero-point expansion."]}, "run_times": {"this_property": ["r²SCAN+rVV10 single point with electric field gradients (64 atoms, 72 k-points): 28 s on 16 vCPUs (AMD EPYC).", "r²SCAN+rVV10 single point (64 atoms, 72 k-points): 51 s on 16 vCPUs (AMD EPYC).", "Together these used 21 vCPU-minutes."]}}